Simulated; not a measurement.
{"formula": "CaH4C4O6", "space_group": "C222_1", "property": "band gap", "method": {"name": "HSE06, without phonons or spin–orbit coupling, but for the values that name the coupling", "program": "dft"}, "notes": ["HSE06's band edges were sought on its k-mesh, at points where the ground state's bands lie at or near their edges, and where its own levels pointed to a narrower gap. So a place that symmetry doesn't fix is usually taken from those bands, and is only rough.", "Coordinates of k are in the reciprocal axes of the conventional cell."], "structure": {"cell": {"a": 7.64, "b": 9.894, "c": 7.206}, "sites": [["Ca", "4b", 0, 0.0883, 0.25], ["H", "8c", -0.0043, 0.3828, 0.5421], ["H", "8c", 0.1597, 0.4502, 0.2614], ["C", "8c", 0.0681, 0.3623, 0.6702], ["C", "8c", 0.1571, 0.2253, 0.6462], ["O", "8c", 0.0679, 0.1323, 0.5738], ["O", "8c", 0.1873, 0.2856, 0.2021], ["O", "8c", 0.2002, 0.4588, 0.7019]], "relaxed_in": "r²SCAN", "starting_structure": "a measured one from the Crystallography Open Database"}, "values": {"band_gap_eV": 6.54, "gap_type": "indirect", "valence_top_at": "near k = (0.5, 0, 0)", "conduction_bottom_at": "zone-boundary point k = (0, 0, 0.5)", "least_direct_gap_eV": 6.63, "least_direct_gap_at": "near k = (0, 0, 0.33)", "band_gap_with_spin_orbit_eV": 6.54}, "ground_state": {"method": "r²SCAN", "program": "dft", "energy_above_hull_meV_per_atom": 137, "band_gap_eV": 5.22, "magnetic_order": "none"}, "notes_on_the_results": {"notes": ["Spin–orbit coupling doesn't change the gap in r²SCAN on this structure, and so is taken not to change HSE06's."], "on_the_method": {"known_error": "In our tests on 19 crystals other than halides to which it gave over 6 eV, HSE06 missed the measured gap, mostly an edge of absorption, by 0.65 eV on average, and was usually too narrow."}}, "run_times": {"this_property": ["HSE06 single point with band energies (30 atoms, 3×3×3 k-mesh, bands at 7 k-points): 33 s on 16 vCPUs (AMD EPYC).", "r²SCAN+SOC single point with band energies (30 atoms, 36 k-points, with a search for the band edges over many further k-points): 58 s on 16 vCPUs (AMD EPYC).", "Together these used 24 vCPU-minutes.", "Of these, the runs added for a study of the band edges with spin–orbit coupling (methods run: r²SCAN+SOC) used 15 vCPU-minutes.", "A calculation may also rest on runs that weren't added for it."]}}